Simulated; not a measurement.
{"formula": "Li4FeAlO6", "space_group": "C2", "property": "Bader charges", "method": {"name": "r²SCAN+U (U = 2.5 eV on Fe), with Bader's analysis of the density", "program": "our DFT code", "known_error": "In our tests on over 100 crystals, our DFT code's and VASP's mean charges of an element differed by 0.01 e in the median, and by about 0.3 e at most, in perchlorates, where our DFT code's match a calculation with all the electrons."}, "notes": ["A Bader charge is not an oxidation state: in a salt it's usually smaller, and in an alloy it also counts how the atoms share the space.", "Our own script averages the atoms' charges, and gives any maximum of the density on a bond between two like atoms of a non-metal or metalloid to those atoms.", "The remaining notes are on the crystal's structure and ground state.", "In our tests on oxides, the gap in r²SCAN with a U missed measured ones by 0.5 eV on average, and was about as often too wide as too narrow.", "r²SCAN+U can choose the wrong magnetic order, or give one to a crystal that really has none."], "caution": "The crystal's structure or ground state is in some doubt; see the notes after the results.", "values": {"mean_charges_e": {"Li": 0.9, "Fe": 1.98, "Al": 2.58, "O": -1.36}, "mean_basin_volumes_Å3": {"Li": 2.8, "Fe": 6.2, "Al": 3.1, "O": 12.8}}, "structure": {"cell": {"a": 4.883, "b": 8.449, "c": 4.984, "beta": 109.3}, "sites": [["Li", "2a", 0, 0, 0], ["Li", "2a", 0, 0.3216, 0], ["Li", "2a", 0, 0.6757, 0], ["Li", "2b", 0, 0.1634, 0.5], ["Fe", "2b", 0, 0.831, 0.5], ["Al", "2b", 0, 0.4969, 0.5], ["O", "4c", 0.2146, 0.6653, 0.7254], ["O", "4c", 0.242, 0.8424, 0.2791], ["O", "4c", 0.2491, 0.4816, 0.2774]], "relaxed_in": "r²SCAN+U (U = 2.5 eV on Fe)", "starting_structure": "a calculated one from the Open Quantum Materials Database"}, "ground_state": {"method": "r²SCAN+U", "program": "our DFT code", "energy_above_hull_meV_per_atom": 0, "magnetic_order": "antiferromagnetic", "kind_of_order_is_decided_in_this_method": false}, "notes_on_the_results": {"notes": ["The remaining notes are on the crystal's structure and ground state.", "The magnetic order is undecided, since the lowest states are too close to rank with confidence.", "The gap depends on the order: in r²SCAN+U and on the same k-points, another state, with a net moment of 3.0 μB per formula unit, has a gap that is 0.28 eV narrower."]}, "run_times": {"this_property": ["Our DFT code, r²SCAN+U single point with Bader charges (24 atoms, 256 k-points, spin-polarised): 75 s on 16 vCPUs (Intel Xeon)."]}}